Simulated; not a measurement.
{"formula": "OsSbS", "space_group": "P2_1/c", "property": "surface energy and band edges", "of": {"face": "(0 0 1)", "termination": "Sb, with S at 0.31 Å beneath it as cut"}, "method": {"name": "r²SCAN on a slab, with HSE06 for the band edges that are marked so", "program": "dft", "known_error": "In our tests on ten faces, ionisation energies were on average 0.4 eV off in HSE06 and 0.8 in r²SCAN, and up to 1.1 and 1.7 too low (MgO), and seven faces' affinities 0.3 and 0.4 eV off on average, and up to 0.9 and 1.2; the surface energy is untested."}, "notes": ["The band edges given are the crystal's own.", "The surface stress is rough: in our test on one face of a metal, it went from 0.8 to 1.9 N/m with the mesh and the thickness.", "The cut breaks 5.2 Os–S (2.37 Å), 5.2 Os–Sb (2.65 Å) and 2.6 Os–Os (2.84 Å) bonds per nm², besides 5.2 Sb–S (3.33 Å) contacts, for the two new faces together.", "The slab is bare and stoichiometric. A learned potential (PET-OMat) chose its cut and starting positions, from which r²SCAN relaxed it, with its middle held. A reconstruction may have been missed.", "The values leave out spin–orbit coupling.", "The remaining notes are on the crystal's structure and ground state.", "The gap in r²SCAN is typically 20 to 30% too narrow, by our tests."], "caution": "Some of these results are doubtful; see the notes after them.", "values": {"surface_energy_J_per_m2": 1.33, "ionisation_energy_eV": 4.92, "electron_affinity_eV": 3.57, "ionisation_energy_hse06_eV": 5.15, "electron_affinity_hse06_eV": 3.24, "work_function_eV": 4.69, "gap_at_face_eV": 0.0, "tensile_surface_stress_averaged_over_directions_N_per_m": 0.2, "outer_atoms_move_out_from_slab_middle_A": {"Sb": -0.09}}, "structure": {"cell": {"a": 6.243, "b": 6.164, "c": 6.252, "beta": 111.48}, "sites": [["Os", "4e", 0.2044, 0.0132, 0.1978], ["Sb", "4e", 0.3509, 0.6296, 0.1277], ["S", "4e", 0.1466, 0.1323, 0.8197]], "relaxed_in": "r²SCAN", "starting_structure": "a calculated one from the Materials Project", "slab": {"atoms": 36, "thickness_A": 17.5, "surface_cell": {"a": 6.16, "b": 6.24, "gamma": 90.0}}}, "ground_state": {"method": "r²SCAN", "program": "dft", "energy_above_hull_meV_per_atom": 0, "magnetic_order": "none"}, "notes_on_the_results": {"notes": ["The face has states of its own at the Fermi level. Moments or a larger reconstruction could open a gap and lower the energy.", "The band edges in HSE06 rest on its gap for the crystal, of 1.91 eV. In our tests on eight semiconductors of Ru or Ir, HSE06's gaps were 0.3 eV wider than measured on average, and r²SCAN's were the nearer in six.", "HSE06 was run on a mesh that is coarse for a slab with no gap, so its band edges are less sure."]}, "run_times": {"this_property": ["The learned potential PET-OMat, first guess at the structure, which DFT may not use (12 atoms): 10 s on 4 vCPUs (AMD EPYC).", "The learned potential PET-OMat, screening and relaxations of candidate slabs, 4 runs (at most 128 atoms): from 36 s (1 face) to 2.9 min (14 faces) on 16 vCPUs, summing to 5.0 min.", "r²SCAN relaxation in a fixed cell, 10 runs (cell with vacuum): from 9 s (24 atoms, 9 k-points, 5 steps) to 52 s (36 atoms, 36 k-points, 4 steps) on 16 vCPUs (AMD EPYC), summing to 4.5 min.", "r²SCAN single point, 11 runs: from 12 s (24 atoms, 25 k-points, cell with vacuum) to 71 s (36 atoms, 81 k-points, cell with vacuum) on 16 vCPUs (AMD EPYC), summing to 4.8 min.", "r²SCAN single point, 5 runs: from 15 s (12 atoms, 150 k-points) to 23 s (24 atoms, 16 k-points, cell with vacuum) on 4 vCPUs (AMD EPYC), summing to 95 s.", "r²SCAN single point with band energies, 2 runs (36 atoms, 25 k-points, cell with vacuum): 34 s (bands at 16 k-points) and 49 s (bands at 20 k-points) on 16 vCPUs (AMD EPYC).", "r²SCAN single point with band energies, 2 runs (12 atoms, bands at 1 k-point): 9 s (36 k-points) and 10 s (72 k-points) on 4 vCPUs (AMD EPYC).", "HSE06 single point with band energies (12 atoms, 72 k-points, bands at 4 k-points): 29 s on 16 vCPUs (AMD EPYC).", "HSE06 single point, 4 runs (24 atoms, cell with vacuum): from 43 s (9 k-points) to 1.9 min (16 k-points) on 16 vCPUs (AMD EPYC), summing to 4.7 min.", "Together these used 5.7 vCPU-hours.", "These runs were for 4 cuts of its faces together."]}}